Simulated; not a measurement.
{"formula": "Tl3NbSe3S", "space_group": "R3m", "property": "band gap", "method": {"name": "HSE06, without phonons or spin–orbit coupling, but for the values that name the coupling", "program": "dft", "known_error": "In our tests on 56 compounds of Tl, Pb or Bi, HSE06 without spin–orbit coupling missed the measured gap by 0.5 eV on average, and was usually too wide."}, "notes": ["The change that spin–orbit coupling makes to the gap is from HSE06 made self-consistent with it.", "In our tests on 16 gaps under 4 eV, HSE06 with the coupling was 0.2 eV narrower than measured on average, and it can be 1 eV narrower in an ionic crystal.", "Coordinates of k are in the reciprocal axes of the conventional cell."], "structure": {"cell": {"a": 11.163, "c": 6.615}, "sites": [["Tl", "9b", 0.1596, 0.8404, 0], ["Nb", "3a", 0, 0, 0.6434], ["Se", "9b", 0.1184, 0.8816, 0.5278], ["S", "3a", 0, 0, 0.9854]], "relaxed_in": "r²SCAN+rVV10", "starting_structure": "a calculated one from the Open Quantum Materials Database"}, "values": {"band_gap_eV": 2.5, "gap_type": "direct", "valence_top_at": "zone-boundary point k = (0.5, 0, 0.5)", "conduction_bottom_at": "zone-boundary point k = (0.5, 0, 0.5)", "least_direct_gap_eV": 2.5, "band_gap_with_spin_orbit_eV": 2.16, "gap_type_with_spin_orbit": "indirect", "least_direct_gap_with_spin_orbit_eV": 2.31}, "ground_state": {"method": "r²SCAN+rVV10", "program": "dft", "energy_above_hull_meV_per_atom": 6, "band_gap_eV": 2.08, "band_gap_with_spin_orbit_eV": 1.82, "magnetic_order": "none"}, "run_times": {"this_property": ["HSE06 single point with band energies, 2 runs (8 atoms): 26 s (54 k-points, bands at 2 k-points) and 32 s (3×3×3 k-mesh, bands at 3 k-points) on 16 vCPUs.", "HSE06+SOC single point with band energies (8 atoms, 3×3×3 k-mesh, bands at 3 k-points): 2.5 min on 16 vCPUs (AMD EPYC).", "Together these used 56 vCPU-minutes."]}}